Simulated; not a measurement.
{"material": "amorphous Sb₄₄Te₅₆", "family": "selector and phase-change alloys", "design": {"base": "Sb", "second": "Te", "second_percent": 56, "third": null, "third_percent": 0, "fourth": null, "fourth_percent": 0}, "nominal_atomic_percent": {"Sb": 44.0, "Te": 56.0}, "method": "One cell of this glass, which learned potentials quenched from the melt and DFT then relaxed. One cell's values scatter about the glass's. The melts were cooled under a load, which was chosen to bring six trial glasses near their measured densities. So fast a quench leaves more disorder than a real glass has, and the composition may really crystallise or unmix. VASP then calculated the cells in r²SCAN+rVV10 at one k-point, without spin. A learned potential proposes how the ions follow a strain or a field, and directions in which it slides are pinned. That can leave one cell's modulus a fifth too high. The moduli are Voigt's averages, an upper bound. Neighbours are counted within 0.4 Å of the sum of their covalent radii but not across four-membered rings, and their means are over the atoms. The mean bond length averages each kind of bond's median. The formation energy is from the elements' crystals and molecules, with no correction. The electrons' responses are plain r²SCAN's. The spectrum is of independent electrons on a finer mesh, with the empty bands raised by HSE06's shift. Tauc's line is fitted where α is 100,000 to 400,000 per cm. The index is at 1550 nm, from that spectrum alone. The index leaves out the defects' absorption, below the Tauc gap or under 0.25 eV in r²SCAN. A nearly gapless cell's index can be a fifth from the others'.", "check_against_measurements": {"summary": "Against measurements on chalcogenide films and glasses, this method's mean error, and its root-mean-square error in a change, were: density 3% low and 4% (32 cases, and 1 with no value); Young's modulus 14% low and 20% (32 cases); index 7% high and 11% (18 cases); dielectric constant κ 4% high and 24% (8 cases, and 2 with no value); Tauc gap 22% low and 29% (27 cases). Over amorphous materials of all sorts, they were 1% high and 2% for 50 bond lengths, and 1% high and 13% for 53 coordination numbers. Between like materials the Tauc gap did no better than predicting no change. There were too few cases to judge dielectric constant κ. No formation energy or thermal conductivity was compared.", "properties": {"density": {"bar": "met", "least_change_taken_as_resolved": "10%"}, "Young's modulus": {"bar": "missed, with an error in a change of 20%, against a bar of 13% and 44% for predicting no change", "least_change_taken_as_resolved": "22%"}, "refractive index": {"bar": "missed, with an error in a change of 11%, against a bar of 3.5% and 22% for predicting no change", "least_change_taken_as_resolved": "13%"}, "mean bond length": {"bar": "missed, with an error in a change of 2.7% among films, against a bar of 2% and 22% for predicting no change", "least_change_taken_as_resolved": "4%"}, "mean coordination number": {"bar": "missed, with an error in a change of 13% (15% among films), against a bar of 10% and 69% for predicting no change", "least_change_taken_as_resolved": "17%"}}, "failed": {"Tauc gap, between like materials": "an error in a change of 29%, against a bar of 9% and 24% for predicting no change"}}, "atoms_in_the_cell": {"Sb": 44, "Te": 56}, "density_g_per_cm3": 5.9, "youngs_modulus_gpa": 20.133, "mean_coordination": 2.58, "mean_bond_length_angstrom": 2.894, "formation_energy_ev_per_atom": 0.012, "bulk_modulus_gpa": 19.009, "shear_modulus_gpa": 7.606, "failures": [], "structure_from_the_learned_potential": {"cubic_cell_side_angstrom": 14.978, "positions_angstrom": {"Sb": [[4.12, 3.571, 13.109], [5.21, 7.919, 2.839], [6.002, 9.915, 0.787], [9.566, 1.248, 6.925], [6.889, 13.335, 2.91], [0.297, 1.361, 9.845], [1.597, 11.661, 0.404], [1.305, 1.609, 5.484], [6.961, 9.593, 12.011], [6.052, 1.686, 11.846], [1.343, 13.899, 10.982], [0.107, 10.754, 7.892], [6.097, 11.311, 8.774], [2.829, 11.249, 12.777], [4.293, 13.528, 13.833], [13.937, 8.51, 14.836], [5.032, 10.15, 4.71], [5.242, 1.903, 2.052], [9.279, 7.515, 6.217], [10.434, 6.083, 11.453], [2.596, 6.489, 4.78], [11.49, 13.29, 13.073], [5.294, 2.271, 5.862], [11.4, 2.686, 8.841], [7.75, 4.605, 8.169], [10.886, 6.148, 0.802], [13.441, 8.313, 10.855], [7.828, 13.551, 11.087], [12.662, 12.141, 1.617], [1.962, 5.437, 7.5], [12.854, 3.55, 3.989], [7.932, 4.4, 3.786], [6.249, 8.927, 7.146], [10.945, 10.668, 8.367], [8.455, 14.113, 0.562], [0.884, 5.476, 12.932], [12.688, 3.152, 13.168], [3.713, 14.228, 7.526], [1.247, 3.377, 1.412], [0.074, 9.69, 3.597], [12.853, 13.385, 5.641], [13.459, 7.055, 6.45], [10.489, 0.392, 2.292], [5.523, 5.877, 10.102]], "Te": [[10.511, 3.599, 2.136], [9.07, 10.361, 6.185], [9.282, 3.51, 10.529], [9.973, 4.08, 6.379], [6.513, 13.414, 6.961], [12.456, 0.098, 0.181], [2.775, 5.65, 0.104], [14.352, 4.334, 7.02], [14.083, 11.298, 14.05], [14.363, 1.411, 2.862], [12.341, 9.358, 2.277], [4.067, 8.011, 8.896], [0.854, 8.37, 12.401], [0.117, 12.641, 3.273], [12.274, 1.359, 5.805], [13.191, 4.986, 11.032], [11.142, 13.511, 8.019], [8.003, 7.434, 3.241], [4.285, 14.606, 10.962], [0.533, 14.339, 13.604], [13.584, 11.182, 10.283], [6.085, 5.562, 12.85], [6.795, 12.33, 13.492], [12.637, 0.873, 10.835], [5.987, 4.608, 1.635], [11.336, 6.78, 4.423], [4.303, 8.916, 13.32], [1.754, 8.979, 1.364], [4.39, 12.567, 1.755], [10.672, 12.903, 3.82], [9.531, 11.226, 11.024], [6.925, 1.597, 14.68], [6.779, 1.939, 8.371], [0.511, 8.02, 8.562], [11.268, 7.332, 8.448], [9.641, 4.652, 13.781], [0.448, 14.434, 7.686], [2.886, 1.22, 0.662], [2.983, 2.67, 7.719], [12.913, 10.314, 6.065], [7.812, 1.422, 4.245], [0.014, 6.513, 3.693], [5.852, 5.097, 5.856], [0.465, 2.442, 13.312], [2.428, 9.383, 5.593], [8.024, 8.421, 14.34], [10.101, 11.679, 14.932], [8.002, 10.767, 2.763], [13.529, 5.235, 0.253], [3.185, 14.54, 4.742], [7.933, 7.547, 10.122], [2.868, 3.535, 3.857], [11.524, 8.615, 13.111], [3.307, 11.621, 8.635], [9.563, 0.281, 12.507], [2.694, 4.551, 10.837]]}}, "structure_relaxed_by_dft": {"cubic_cell_side_angstrom": 15.211, "positions_angstrom": {"Sb": [[4.237, 3.86, 13.408], [5.223, 8.206, 2.85], [6.22, 10.046, 0.672], [9.766, 1.244, 7.168], [7.201, 13.144, 2.979], [0.26, 1.612, 9.919], [1.632, 11.946, 0.497], [1.276, 1.609, 5.704], [7.133, 9.693, 12.021], [6.071, 1.88, 12.11], [1.445, 14.486, 11.142], [0.137, 10.947, 7.927], [6.13, 11.458, 8.832], [2.904, 11.569, 13.122], [4.488, 13.771, 14.161], [14.101, 8.614, 14.951], [4.928, 10.344, 4.827], [5.363, 2.05, 1.939], [9.46, 7.561, 6.506], [10.617, 6.165, 11.624], [2.677, 6.333, 4.821], [11.77, 13.462, 13.319], [5.541, 2.155, 6.069], [11.638, 2.704, 8.958], [7.81, 4.551, 8.402], [10.851, 6.001, 0.943], [13.805, 8.452, 10.918], [8.0, 13.748, 11.262], [12.825, 12.081, 1.71], [1.983, 5.441, 7.589], [12.918, 3.51, 3.868], [7.996, 4.462, 3.844], [6.197, 9.067, 7.22], [11.164, 10.871, 8.419], [8.669, 14.07, 0.586], [1.06, 5.793, 13.144], [12.766, 3.255, 13.426], [3.804, 14.42, 7.579], [1.252, 3.506, 1.597], [0.167, 9.645, 3.632], [12.999, 13.593, 5.837], [13.642, 7.19, 6.424], [10.652, 0.151, 2.372], [5.553, 6.151, 10.166]], "Te": [[10.503, 3.435, 2.153], [9.154, 10.418, 6.363], [9.501, 3.563, 10.7], [9.948, 4.086, 6.538], [6.498, 13.55, 6.945], [12.674, 15.09, 0.329], [2.763, 5.909, 0.176], [14.556, 4.542, 7.185], [14.349, 11.466, 14.379], [14.592, 1.45, 2.884], [12.609, 9.236, 2.149], [4.123, 8.44, 9.206], [1.046, 8.53, 12.408], [15.171, 12.58, 3.404], [12.348, 1.468, 5.816], [13.352, 5.058, 11.309], [11.387, 13.731, 8.223], [7.901, 7.712, 3.549], [4.373, 14.988, 11.24], [0.391, 14.945, 13.703], [13.947, 11.296, 10.408], [6.117, 5.939, 12.901], [6.899, 12.43, 13.613], [12.87, 0.955, 10.941], [6.142, 4.771, 1.659], [11.377, 6.864, 4.563], [4.389, 9.213, 13.645], [1.84, 9.258, 1.339], [4.653, 12.767, 1.823], [10.825, 13.026, 4.033], [9.582, 11.38, 11.159], [6.968, 1.408, 14.84], [6.936, 1.861, 8.614], [0.539, 8.241, 8.49], [11.572, 7.532, 8.533], [9.764, 4.677, 13.918], [0.387, 14.792, 7.883], [2.959, 1.47, 0.563], [2.96, 2.744, 7.848], [13.043, 10.593, 6.131], [7.842, 1.542, 4.29], [0.103, 6.438, 3.702], [5.897, 4.97, 5.951], [0.373, 2.548, 13.587], [2.391, 9.455, 5.638], [8.209, 8.562, 14.411], [10.249, 11.715, 14.999], [8.624, 10.735, 2.505], [13.514, 5.274, 0.334], [3.012, 14.734, 4.858], [8.101, 7.654, 10.088], [2.968, 3.511, 3.941], [11.816, 8.817, 13.129], [3.339, 11.915, 8.901], [9.756, 0.154, 12.77], [2.784, 4.686, 11.09]]}}, "run_times": ["melt and quench on a learned NEP in LAMMPS, and an anneal on PET-MAD-S 1.6, 6 runs (100 atoms): 872 to 1,255 s each on 4 vCPUs (AMD EPYC, Intel Xeon).", "r²SCAN+rVV10 relaxation in VASP, 6 runs (100 atoms): 912 to 1,664 s each on 16 vCPUs (AMD EPYC, Intel Xeon).", "r²SCAN response to a field in VASP (100 atoms): 2,265 s on 16 vCPUs (Intel Xeon).", "r²SCAN+rVV10 force constants in VASP (100 atoms): 594 s on 16 vCPUs (Intel Xeon).", "r²SCAN+rVV10 elastic constants in VASP, 6 runs (100 atoms): 892 to 1,407 s each on 16 vCPUs (AMD EPYC, Intel Xeon).", "HSE06 levels in VASP, 4 runs (100 atoms): 155 to 217 s each on 16 vCPUs (AMD EPYC, Intel Xeon).", "r²SCAN optical spectrum in VASP, 4 runs (100 atoms): 414 to 1,736 s each on 16 vCPUs (AMD EPYC, Intel Xeon).", "r²SCAN response to a field in VASP, with no result, 3 runs: 61 to 6,497 s each on 16 vCPUs (AMD EPYC, Intel Xeon)."]}